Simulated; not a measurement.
{"formula": "Li3Gd(BO3)2", "space_group": "P2_1/c", "property": "a calculation that gave no result", "of": {"calculation": "magnetocrystalline anisotropy", "settings": {"functional": "r2SCAN", "self-consistent": true}}, "method": {"name": "magnetocrystalline anisotropy, for the crystal as relaxed in r²SCAN", "program": "dft"}, "notes": ["The remaining notes are on the crystal's structure and ground state.", "The gap in r²SCAN is typically 20 to 30% too narrow, by our tests.", "r²SCAN can choose the wrong magnetic order, or give one to a crystal that really has none."], "caution": "The crystal's structure or ground state is in some doubt; see the notes after the results.", "structure": {"cell": {"a": 8.732, "b": 6.393, "c": 10.071, "beta": 117.01}, "sites": [["Li", "4e", 0.1054, 0.2437, 0.478], ["Li", "4e", 0.2041, 0.5613, 0.1662], ["Li", "4e", 0.3366, 0.7209, 0.5419], ["Gd", "4e", 0.3175, 0.0265, 0.2995], ["B", "4e", 0.0409, 0.6632, 0.8235], ["B", "4e", 0.4482, 0.1702, 0.1066], ["O", "4e", 0.0888, 0.7108, 0.7132], ["O", "4e", 0.1176, 0.2097, 0.6871], ["O", "4e", 0.1643, 0.5598, 0.9484], ["O", "4e", 0.2968, 0.0636, 0.0595], ["O", "4e", 0.4401, 0.6788, 0.2424], ["O", "4e", 0.4905, 0.2163, 0.5125]], "relaxed_in": "r²SCAN", "starting_structure": "a measured one from the Crystallography Open Database"}, "ground_state": {"method": "r²SCAN", "program": "dft", "energy_above_hull_meV_per_atom": 0, "magnetic_order": "antiferromagnetic", "kind_of_order_is_decided_in_this_method": false}, "notes_on_the_results": {"notes": ["The anisotropy is not settled, since the spins' response to spin–orbit coupling comes out unstable. An unstable response may be the method's fault, or the calculated collinear order may be no minimum.", "The remaining notes are on the crystal's structure and ground state.", "The magnetic order is undecided, since the lowest states are too close to rank with confidence."]}, "run_times": {"this_calculation": ["r²SCAN single point with force-theorem magnetic anisotropy, stopped by an error, 3 runs (48 atoms, 24 k-points, spin-polarised): 3.0 to 4.1 min each on 16 vCPUs (AMD EPYC), summing to 10 min."]}}